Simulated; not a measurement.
{"material": "amorphous SiO₂/largely crystalline HfO₂ with an oxide layer of 50% Pr and 50% Zr", "family": "dipole layers between amorphous silica and largely crystalline hafnia", "design": {"dopant": "Zr", "codopant": "Pr", "share": 50}, "added_cations_1e14_per_cm2": {"Pr": 3.63, "Zr": 3.63}, "method": "Learned potentials made this structure. NEP89 quenched the two films, and PET-MAD relaxed them, and then, with every mass set to 25 u, melted the middle of the stack at 5000 K, held it at 3200 K for 4.5 ps, cooled it to 1400 K in 9 ps and then to 100 K, and relaxed it. r²SCAN in our DFT code at 500 eV (PAW, Γ point, dipole correction) then relaxed it for up to 12 steps, towards 0.12 eV/Å. Atoms tagged 0 stayed where the potentials put them, and those tagged 2 moved as one body. The undoped stacks' and crystalline oxides' values were calculated beforehand in our DFT code, with the same PAW files. A threshold shift is the vacuum step of a blank, which is the same stack with a layer of HfO₂, less this stack's. The learned potential is poor for open 4f shells, so it melted La in place of Pr, and only the DFT relaxation tells the two apart. There Pr is trivalent, with its 4f electrons held in the core, so their levels are left out of the gap.", "check_against_measurements": "This method missed its check: for six elements, differences between mean shifts were 0.32 V off, where 0.25 was allowed and predicting no change gives 0.44. That supports a large change's direction, and not its size. The other quantities are unchecked. No measured shift was compared for Pr. No measured shift was compared for Zr.", "limits": "There is no silicon channel, gate metal or fixed charge, and the layer was put at the interface by hand. The potentials have no explicit long-range electrostatics. PET-MAD's energies favour large dipoles more than r²SCAN's do, so it probably exaggerates differences between layers. The slab's free faces can set its gap. The melt's height is fixed by an assumed volume for each oxide, which the added thickness mostly repeats.", "note": "This is one small glass. Its step scatters from glass to glass by 0.6 to 1.2 V, depending on the layer, so only the mean of many is a prediction. A state's shares are as our DFT code divides it among the atoms, and another division would give other shares.", "caution": "Some of these results are doubtful; see the notes after them.", "zero_of_the_shifts": "The blank only adds HfO₂ to HfO₂, which should shift nothing, yet its vacuum step lies 0.26 ± 0.05 V from that of the stack with no layer, for an unknown cause. So the zero of these shifts is unsure by about that much, and those from the blank were mostly more negative than the measured ones.", "threshold_shift_of_all_cells_V": {"mean": -0.477, "standard_error": 0.066, "cells": 127, "mean_from_the_stack_with_no_layer": -0.214}, "r2SCAN": {"vacuum_step_hafnia_less_silica_eV": -0.692, "slab_gap_eV": 3.436, "highest_filled_state_shares": {"Si": 0.01, "O": 0.94, "Hf": 0.03, "Zr": 0.0, "Pr": 0.02}, "lowest_empty_state_shares": {"Si": 0.0, "O": 0.45, "Hf": 0.55, "Zr": 0.0, "Pr": 0.0}, "threshold_shift_V": -0.468, "largest_force_left_eV_per_angstrom": 0.404, "dopants": {"Pr": {"effective_coordination_number": 5.19, "oxygen_bond_angstrom": 2.393, "share_of_its_oxygens_on_Si": 0.5, "share_of_its_oxygens_on_Hf": 0.54}, "Zr": {"effective_coordination_number": 5.3, "oxygen_bond_angstrom": 2.091, "share_of_its_oxygens_on_Si": 0.27, "share_of_its_oxygens_on_Hf": 0.64}}, "Si_O_Si_bridges": 42, "oxygens_on_one_Si": 12, "O_O_bonds": 0}, "structure_from_the_learned_potentials": {"cell_angstrom": [10.5, 10.5, 30.0], "elements": "Si Si O O Si O Si O Si Si O O O O O O Si O O Si O O Si O O O O O Si O O O O Si O O Si Si O O Si O Si Si O O Si Si O O O O O O Si O O O O O O O Si O O Si O Si Si O O Si O O O O O O Hf O Hf O O O Hf O O O O O O O Hf O O Hf O O O Hf O Hf Hf Hf Hf O Hf O Hf Hf O Hf O O O O O Hf O O Hf Hf O O Hf Hf O O O O O O O O O Hf Hf O O O Hf O Hf Hf O O O O O Zr O Pr O Zr Pr Pr Zr O O O Zr O Pr O O O", "tags": "0101000011100001110111100100111111100110000111000101011000111001111011102221111221112111112212221111212212212112212121122121211112111222112111121111111111111111111111", "positions_angstrom": [[4.026, 0.804, 6.334], [8.712, 4.601, 10.454], [7.85, 9.579, 5.488], [7.373, 1.437, 11.094], [6.425, 9.243, 6.246], [7.815, 1.216, 8.702], [9.622, 6.257, 6.163], [5.628, 2.714, 8.981], [4.884, 7.461, 11.427], [2.698, 2.743, 11.041], [1.097, 5.95, 12.176], [0.784, 2.546, 5.643], [5.471, 4.987, 5.694], [0.204, 5.222, 5.463], [9.85, 6.064, 7.782], [5.77, 7.498, 10.044], [7.079, 2.247, 9.65], [1.605, 9.914, 9.638], [6.724, 6.075, 7.755], [6.597, 6.245, 9.383], [10.225, 4.544, 9.893], [3.436, 3.984, 10.287], [1.249, 4.519, 13.015], [9.876, 7.841, 5.816], [8.093, 5.905, 5.654], [5.153, 8.886, 12.163], [2.8, 4.302, 5.582], [1.184, 4.244, 7.656], [6.31, 6.427, 13.909], [8.613, 4.094, 11.944], [1.445, 6.336, 9.484], [2.322, 1.806, 9.758], [0.054, 1.478, 15.549], [4.678, 4.007, 9.263], [5.66, 5.059, 9.94], [3.598, 0.368, 7.867], [8.024, 10.09, 8.611], [1.695, 6.924, 10.989], [5.426, 6.314, 12.502], [4.524, 2.376, 6.178], [1.084, 0.961, 5.946], [5.212, 10.276, 5.862], [9.383, 9.387, 6.058], [8.296, 0.072, 11.322], [10.466, 4.275, 13.943], [1.888, 0.006, 12.243], [1.238, 4.073, 6.044], [2.177, 0.593, 8.656], [4.113, 4.438, 7.835], [8.429, 1.558, 14.103], [6.049, 7.687, 5.847], [3.288, 7.229, 11.165], [2.629, 0.649, 5.465], [8.055, 9.519, 10.092], [9.331, 0.516, 15.001], [6.734, 9.429, 7.848], [9.28, 9.691, 7.663], [1.032, 0.646, 7.534], [7.907, 3.593, 9.505], [2.606, 4.662, 13.933], [0.744, 8.247, 11.355], [10.432, 10.447, 5.365], [4.257, 4.004, 6.277], [8.344, 10.488, 16.235], [8.038, 6.082, 10.144], [0.938, 9.908, 11.138], [9.933, 0.133, 11.318], [0.467, 5.274, 8.676], [6.244, 9.376, 13.281], [7.718, 9.705, 12.569], [5.756, 0.044, 14.191], [6.55, 6.152, 6.161], [5.485, 9.802, 23.823], [7.951, 8.383, 22.481], [2.936, 9.925, 23.937], [4.636, 1.459, 17.865], [7.822, 6.184, 16.885], [0.239, 1.209, 21.883], [6.122, 5.236, 16.943], [10.458, 9.953, 23.98], [9.787, 1.379, 23.627], [5.542, 8.313, 21.715], [0.137, 8.225, 21.936], [1.256, 6.719, 20.266], [9.554, 4.716, 23.494], [5.859, 9.459, 17.706], [9.854, 1.197, 18.096], [9.353, 6.09, 19.892], [8.486, 3.533, 16.027], [0.256, 4.721, 21.806], [3.047, 6.583, 23.864], [7.975, 4.531, 22.31], [5.888, 1.74, 19.84], [0.551, 3.042, 23.773], [8.42, 6.408, 23.954], [6.707, 9.987, 22.254], [1.428, 3.315, 11.899], [7.23, 2.786, 20.845], [5.343, 4.948, 21.835], [3.102, 2.779, 18.261], [5.515, 1.326, 22.018], [2.542, 8.138, 19.513], [4.19, 8.265, 23.375], [1.88, 3.038, 22.248], [8.111, 10.38, 18.331], [2.703, 8.292, 21.961], [1.592, 9.988, 22.33], [9.526, 3.676, 18.976], [4.242, 1.079, 23.628], [0.587, 0.966, 19.644], [2.907, 8.028, 17.609], [9.612, 8.058, 23.532], [0.36, 6.468, 23.836], [6.638, 10.259, 20.182], [2.78, 4.83, 22.02], [2.725, 4.906, 18.931], [5.768, 1.769, 24.635], [4.715, 5.134, 19.816], [2.2, 0.877, 18.381], [8.638, 2.988, 24.336], [6.916, 6.357, 22.437], [0.663, 4.854, 19.56], [8.026, 0.898, 22.906], [1.426, 2.882, 20.083], [4.31, 4.966, 23.529], [7.956, 4.486, 20.0], [5.333, 5.792, 15.052], [4.077, 9.447, 19.578], [7.145, 1.57, 18.269], [3.466, 3.043, 23.698], [1.405, 9.728, 20.309], [4.019, 6.946, 20.193], [6.773, 6.286, 20.37], [5.539, 6.795, 23.811], [2.72, 1.174, 22.106], [1.674, 6.492, 22.266], [10.086, 2.884, 17.012], [9.369, 10.201, 19.998], [5.998, 4.321, 24.315], [4.289, 3.06, 19.96], [3.884, 10.045, 17.556], [8.007, 8.306, 18.854], [9.738, 8.172, 19.994], [6.827, 2.836, 23.396], [4.301, 4.121, 17.032], [0.396, 5.537, 17.62], [6.354, 3.362, 14.131], [6.416, 4.222, 18.749], [0.172, 8.285, 18.323], [9.594, 6.959, 17.141], [4.0, 2.252, 14.977], [6.268, 1.522, 15.808], [7.78, 5.763, 13.879], [5.802, 8.218, 19.447], [2.176, 0.784, 14.36], [2.598, 5.711, 16.592], [4.409, 3.562, 13.717], [3.762, 2.338, 12.208], [5.267, 6.509, 18.114], [10.028, 9.785, 14.232], [8.44, 3.666, 13.918], [3.272, 10.047, 15.722], [9.486, 7.703, 13.455], [10.337, 7.167, 15.372], [6.706, 8.013, 14.096], [1.542, 3.341, 17.033]]}, "structure_after_r2SCAN": {"cell_angstrom": [10.5, 10.5, 30.0], "elements": "Si Si O O Si O Si O Si Si O O O O O O Si O O Si O O Si O O O O O Si O O O O Si O O Si Si O O Si O Si Si O O Si Si O O O O O O Si O O O O O O O Si O O Si O Si Si O O Si O O O O O O Hf O Hf O O O Hf O O O O O O O Hf O O Hf O O O Hf O Hf Hf Hf Hf O Hf O Hf Hf O Hf O O O O O Hf O O Hf Hf O O Hf Hf O O O O O O O O O Hf Hf O O O Hf O Hf Hf O O O O O Zr O Pr O Zr Pr Pr Zr O O O Zr O Pr O O O", "tags": "0101000011100001110111100100111111100110000111000101011000111001111011102221111221112111112212221111212212212112212121122121211112111222112111121111111111111111111111", "positions_angstrom": [[4.026, 0.804, 6.334], [8.679, 4.633, 10.346], [7.85, 9.579, 5.488], [7.381, 1.476, 11.067], [6.425, 9.243, 6.246], [7.815, 1.216, 8.702], [9.622, 6.257, 6.163], [5.628, 2.714, 8.981], [4.876, 7.627, 11.317], [2.714, 2.674, 11.109], [1.203, 5.978, 12.177], [0.784, 2.546, 5.643], [5.471, 4.987, 5.694], [0.204, 5.222, 5.463], [9.85, 6.064, 7.782], [5.738, 7.581, 9.926], [7.08, 2.262, 9.622], [1.602, 9.835, 9.518], [6.724, 6.075, 7.755], [6.562, 6.295, 9.358], [10.208, 4.554, 9.876], [3.506, 3.875, 10.342], [1.311, 4.53, 13.011], [9.876, 7.841, 5.816], [8.093, 5.905, 5.654], [5.2, 9.054, 12.031], [2.8, 4.302, 5.582], [1.184, 4.244, 7.656], [6.317, 6.508, 13.705], [8.576, 4.084, 11.816], [1.464, 6.319, 9.472], [2.29, 1.774, 9.789], [0.31, 1.486, 15.121], [4.685, 4.004, 9.268], [5.641, 5.102, 9.914], [3.598, 0.368, 7.867], [8.024, 10.09, 8.611], [1.715, 6.955, 10.954], [5.419, 6.469, 12.34], [4.524, 2.376, 6.178], [1.084, 0.961, 5.946], [5.212, 10.276, 5.862], [9.383, 9.387, 6.058], [8.355, 0.141, 11.271], [10.474, 4.331, 13.893], [2.019, -0.027, 11.991], [1.238, 4.073, 6.044], [2.177, 0.593, 8.656], [4.113, 4.438, 7.835], [8.647, 1.608, 13.734], [6.049, 7.687, 5.847], [3.273, 7.4, 11.084], [2.629, 0.649, 5.465], [8.062, 9.535, 10.092], [9.584, 0.541, 14.563], [6.734, 9.429, 7.848], [9.28, 9.691, 7.663], [1.032, 0.646, 7.534], [7.882, 3.619, 9.413], [2.675, 4.611, 13.944], [0.681, 8.237, 11.279], [10.432, 10.447, 5.365], [4.257, 4.004, 6.277], [8.667, 10.488, 15.822], [8.015, 6.123, 10.109], [0.942, 9.892, 11.01], [9.988, 0.201, 11.151], [0.467, 5.274, 8.676], [6.309, 9.463, 13.17], [7.823, 9.745, 12.518], [5.923, 0.141, 14.117], [6.55, 6.152, 6.161], [5.938, 9.623, 23.384], [8.403, 8.204, 22.041], [3.388, 9.746, 23.497], [5.142, 1.216, 17.441], [8.246, 6.062, 16.427], [0.696, 1.023, 21.461], [6.664, 4.984, 16.432], [10.911, 9.774, 23.54], [10.239, 1.2, 23.187], [5.967, 8.155, 21.28], [0.61, 8.023, 21.502], [1.777, 6.478, 19.814], [10.006, 4.537, 23.054], [6.295, 9.197, 17.253], [10.294, 1.024, 17.672], [9.851, 5.939, 19.313], [8.467, 3.398, 15.872], [0.685, 4.572, 21.374], [3.499, 6.404, 23.424], [8.428, 4.352, 21.87], [6.284, 1.536, 19.443], [1.003, 2.863, 23.333], [8.872, 6.229, 23.515], [7.159, 9.808, 21.814], [1.434, 3.346, 11.879], [7.613, 2.643, 20.404], [5.795, 4.79, 21.375], [3.571, 2.589, 17.631], [5.967, 1.147, 21.578], [2.978, 8.008, 19.154], [4.642, 8.086, 22.935], [2.332, 2.859, 21.808], [8.598, 10.218, 17.977], [3.155, 8.113, 21.521], [2.044, 9.809, 21.89], [9.914, 3.53, 18.556], [4.694, 0.9, 23.188], [1.097, 0.834, 19.175], [3.42, 7.855, 17.272], [10.065, 7.879, 23.092], [0.812, 6.289, 23.396], [7.138, 10.03, 19.729], [3.233, 4.651, 21.58], [3.252, 4.708, 18.399], [6.22, 1.59, 24.195], [5.138, 4.952, 19.352], [2.675, 0.67, 17.888], [9.09, 2.809, 23.896], [7.368, 6.178, 21.997], [1.162, 4.658, 18.972], [8.478, 0.719, 22.466], [1.85, 2.711, 19.705], [4.762, 4.787, 23.089], [8.383, 4.349, 19.584], [5.414, 5.92, 14.903], [4.546, 9.3, 19.132], [7.635, 1.418, 17.954], [3.919, 2.864, 23.258], [1.886, 9.611, 19.9], [4.496, 6.786, 19.738], [7.299, 6.173, 19.938], [5.991, 6.616, 23.371], [3.172, 0.995, 21.666], [2.126, 6.313, 21.826], [10.315, 2.759, 16.664], [9.864, 10.033, 19.586], [6.451, 4.142, 23.875], [4.71, 2.86, 19.396], [4.335, 9.81, 17.068], [8.618, 8.133, 18.271], [10.244, 8.004, 19.582], [7.28, 2.657, 22.956], [4.718, 3.891, 16.362], [0.911, 5.505, 17.102], [6.38, 3.378, 14.203], [6.868, 4.08, 18.294], [0.784, 8.141, 17.99], [9.986, 6.883, 16.838], [3.714, 1.929, 15.176], [6.716, 1.502, 15.726], [7.766, 5.788, 13.653], [6.208, 8.011, 18.984], [2.265, 0.338, 14.194], [3.233, 5.852, 16.256], [4.34, 3.301, 14.042], [3.686, 2.265, 12.361], [5.698, 6.229, 17.679], [10.3, 9.838, 13.787], [8.467, 3.691, 13.73], [3.587, 9.516, 15.306], [9.468, 7.714, 13.235], [10.549, 7.36, 15.065], [6.765, 8.068, 13.928], [1.691, 3.158, 17.009]]}, "notes_on_the_results": {"known_limit": "Where our DFT code holds a lanthanide's 4f shell in the core, it uses pslibrary's PAW files with an added f projector. That projector was set by agreement with VASP, so a repeat in VASP isn't wholly independent. "}, "run_times": ["melt and quench of 2 cells with the learned potential PET-MAD, 64 runs (166 atoms): 2,256 to 5,454 s each on 4 vCPUs (AMD EPYC, Intel Xeon).", "r²SCAN relaxation in our DFT code, 128 runs (166 atoms): 138 to 1,035 s each on 16 vCPUs (AMD EPYC, Intel Xeon).", "HSE06 single point in our DFT code, 4 runs (166 atoms): 427 to 1,024 s each on 16 vCPUs (AMD EPYC, Intel Xeon)."]}